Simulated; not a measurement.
{"formula": "CaLa2S4", "space_group": "I-42d", "property": "spin–orbit splittings at the band edges", "method": {"name": "r²SCAN with spin–orbit coupling", "program": "dft", "known_error": "In our tests on 11 semiconductors with no atom heavier than tellurium, r²SCAN's split-off energies were typically 5% under the measured ones (in Carrier and Wei, arXiv:cond-mat/0403409), while its gaps are usually too narrow, and its spin splittings have had only one test against measurement (Sakano et al., arXiv:1205.3005)."}, "notes": ["The bands, and so the gap, were made self-consistent with spin–orbit coupling, with no atom moved.", "Coordinates of k are in the reciprocal axes of the conventional cell.", "The remaining notes are on the crystal's structure and ground state.", "The gap in r²SCAN is typically 20 to 30% too narrow, by our tests."], "values": {"r²SCAN_gap_without_the_coupling_eV": 2.54, "r²SCAN_gap_with_the_coupling_eV": 2.53, "valence_top_at": "zone-boundary point k = (0, 0, 1)", "conduction_bottom_at": "Γ", "valence_spin_splitting_meV": 0, "conduction_spin_splitting_meV": 0, "conduction_spin_splitting_coefficient_α_eV_Å": "under 0.05"}, "measured": ["Measured on CaLa2S4 (Th3P4 type, I-43d): band gap 2.7 eV (powder)."], "structure": {"cell": {"a": 8.686, "c": 8.749}, "sites": [["Ca", "4a", 0, 0, 0], ["La", "8d", 0.3689, 0.25, 0.125], ["S", "16e", 0.0721, 0.181, 0.3041]], "relaxed_in": "r²SCAN", "starting_structure": "a calculated one from the Materials Project"}, "ground_state": {"method": "r²SCAN", "program": "dft", "energy_above_hull_meV_per_atom": 14, "magnetic_order": "none"}, "notes_on_the_results": {"notes": ["Without the coupling, neither edge is a threefold level that lies clear of the other bands, so no split-off energy is given.", "Spins at the valence edge: the band's two branches lie within 1 meV of each other. At the zone-boundary point k = (0, 0, 1) the level is fourfold, or nearly, so no one linear coefficient describes it.", "Spins at the conduction edge: the band's two branches lie within 1 meV of each other. Near Γ they have no splitting that is linear in k, or one with a coefficient under 0.05 eV Å. The fit gives about 0.045, which is too small to be resolved here."]}, "run_times": {"this_property": ["r²SCAN+SOC single point with band energies (14 atoms, 3×3×3 k-mesh, with a search for the band edges over many further k-points): 65 s on 16 vCPUs (AMD EPYC)."]}}